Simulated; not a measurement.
{"material": "amorphous Al₄₄Zn₃₀Hf₂₆ oxide", "family": "optical oxide films and glasses", "design": {"base": "Al", "second": "Zn", "second_percent": 30, "third": "Hf", "third_percent": 26, "fourth": null, "fourth_percent": 0}, "nominal_atomic_percent": {"Al": 17.74, "Hf": 10.48, "O": 59.68, "Zn": 12.1}, "method": "One cell of this glass, which learned potentials quenched from the melt and DFT then relaxed. One cell's values scatter about the glass's. Springs kept the hot anions from pairing. So fast a quench leaves more disorder than a real glass has, and the composition may really crystallise or unmix. VASP then calculated the cells in r²SCAN+rVV10 at one k-point, without spin. A cell counts as relaxed if no force is over 0.15 eV/Å. A learned potential proposes how the ions follow a strain or a field, and directions in which it slides are pinned. That can leave one cell's modulus a fifth too high. The moduli are Voigt's averages, an upper bound. Neighbours are counted within 1.32 times the cation's usual distance to its three nearest anions, and their means are over the cations. The mean bond length averages each kind of bond's median. The formation energy is from the elements' crystals and molecules, whose runs had their own cutoff and k-meshes, with no correction. The electrons' responses are plain r²SCAN's. The spectrum is of independent electrons on a finer mesh, with the empty bands raised by HSE06's shift. Tauc's line is fitted where α is 30,000 to 200,000 per cm, and no gap is given where it ends well below the cells' lowest transitions. The index is at 633 nm, from ε∞ in a finite field, with that spectrum's dispersion.", "check_against_measurements": {"summary": "Against measurements on dense films and bulk glasses of oxides and oxynitrides, this method's mean error, and its root-mean-square error in a change, were: density 1% low and 5% (45 cases); Young's modulus 18% low and 21% (29 cases); index 1% high and 3% (34 cases); dielectric constant κ 3% low and 37% (76 cases); Tauc gap 13% low and 23% (31 cases, and 1 with no value). Over amorphous materials of all sorts, they were 1% high and 2% for 50 bond lengths, and 1% high and 13% for 53 coordination numbers. No formation energy or thermal conductivity was compared.", "properties": {"density": {"bar": "met", "least_change_taken_as_resolved": "12%"}, "Young's modulus": {"bar": "missed, with an error in a change of 21% (23% among films), against a bar of 11% and 64% for predicting no change", "least_change_taken_as_resolved": "26%"}, "refractive index": {"bar": "missed, with an error in a change of 4.1% among films, against a bar of 3.5% and 19% for predicting no change", "least_change_taken_as_resolved": "7%"}, "dielectric constant κ": {"bar": "missed, with an error in a change of 37% (45% among films), against a bar of 15% and 90% for predicting no change", "least_change_taken_as_resolved": "57%"}, "Tauc gap": {"bar": "missed, with an error in a change of 23%, against a bar of 9% and 39% for predicting no change", "least_change_taken_as_resolved": "26%"}, "mean bond length": {"bar": "missed, with an error in a change of 2.7% among films, against a bar of 2% and 22% for predicting no change", "least_change_taken_as_resolved": "4%"}, "mean coordination number": {"bar": "missed, with an error in a change of 13% (15% among films), against a bar of 10% and 69% for predicting no change", "least_change_taken_as_resolved": "17%"}}}, "atoms_in_the_cell": {"Al": 18, "Hf": 11, "O": 61, "Zn": 12}, "density_g_per_cm3": 5.984, "youngs_modulus_gpa": 132.713, "mean_coordination": 4.951, "mean_bond_length_angstrom": 1.951, "formation_energy_ev_per_atom": -2.989, "static_dielectric_constant": 13.034, "refractive_index": 1.891, "tauc_gap_ev": 4.882, "bulk_modulus_gpa": 117.613, "shear_modulus_gpa": 50.579, "electronic_dielectric_constant": 3.49, "hse06_gap_between_levels_at_gamma_ev": 4.71, "failures": [], "structure_from_the_learned_potential": {"cubic_cell_side_angstrom": 10.556, "positions_angstrom": {"Al": [[6.523, 3.171, 2.779], [3.614, 0.245, 3.883], [7.085, 5.994, 10.499], [5.132, 5.149, 4.396], [9.236, 0.444, 5.254], [4.036, 7.798, 3.272], [7.587, 1.784, 7.373], [1.406, 8.772, 4.731], [0.455, 6.121, 10.271], [0.504, 9.645, 7.496], [1.677, 0.658, 2.091], [6.922, 0.138, 10.029], [9.216, 8.526, 0.312], [7.337, 7.669, 2.547], [7.105, 7.067, 5.729], [9.893, 9.443, 3.065], [3.384, 10.316, 6.839], [2.505, 0.018, 9.787]], "Hf": [[10.387, 6.293, 6.859], [0.336, 2.515, 6.934], [8.529, 4.046, 5.037], [4.057, 5.497, 1.125], [9.311, 1.61, 1.87], [4.611, 9.159, 0.722], [8.527, 4.299, 8.64], [1.245, 3.35, 0.397], [5.027, 7.87, 8.48], [4.236, 2.283, 1.239], [2.934, 4.601, 8.478]], "O": [[0.721, 8.143, 3.004], [7.3, 3.477, 6.917], [10.312, 0.536, 6.826], [5.328, 6.559, 10.494], [5.704, 1.641, 2.763], [3.021, 7.753, 4.639], [10.085, 8.181, 7.596], [9.689, 4.976, 3.716], [7.641, 0.49, 6.157], [3.549, 4.441, 4.723], [0.738, 7.072, 5.295], [1.94, 10.258, 3.741], [2.605, 9.948, 1.003], [3.163, 1.586, 2.823], [0.278, 7.808, 0.079], [7.393, 6.101, 1.79], [9.87, 4.242, 6.716], [5.397, 3.97, 1.681], [3.291, 0.727, 8.308], [4.158, 6.143, 8.025], [4.317, 3.424, 7.417], [6.371, 8.863, 1.7], [4.992, 0.617, 0.303], [1.724, 5.483, 7.117], [4.482, 9.504, 3.085], [7.113, 7.959, 4.255], [6.92, 8.084, 7.182], [8.884, 8.412, 2.052], [4.012, 3.549, 10.072], [10.178, 9.515, 4.816], [10.083, 2.306, 0.14], [8.263, 3.112, 2.734], [4.654, 9.131, 6.922], [6.987, 5.604, 8.59], [6.506, 1.22, 8.643], [1.905, 9.438, 6.454], [3.535, 8.833, 9.5], [1.665, 2.667, 5.497], [2.736, 3.992, 1.812], [4.829, 6.215, 3.035], [3.399, 7.484, 1.587], [7.978, 4.372, 10.517], [8.655, 9.869, 9.719], [9.05, 2.246, 8.283], [2.189, 5.514, 10.206], [9.417, 2.255, 5.255], [10.07, 5.645, 8.858], [0.071, 4.979, 0.984], [0.906, 10.279, 9.102], [2.33, 1.596, 0.333], [0.718, 2.321, 2.373], [8.615, 0.282, 3.45], [5.667, 6.062, 5.772], [7.69, 0.913, 0.883], [0.029, 10.466, 1.741], [6.065, 9.158, 9.69], [6.506, 4.05, 4.298], [1.328, 3.204, 8.707], [4.013, 0.791, 5.51], [8.509, 6.054, 5.941], [8.223, 7.308, 10.126]], "Zn": [[6.782, 0.047, 2.545], [4.7, 2.001, 8.756], [5.744, 4.831, 7.319], [3.587, 2.717, 5.795], [8.872, 4.812, 1.781], [1.626, 8.319, 1.312], [8.324, 8.243, 8.444], [0.005, 6.531, 3.53], [2.669, 6.113, 5.561], [9.895, 0.842, 9.464], [6.308, 9.778, 6.308], [2.012, 3.231, 3.608]]}}, "structure_relaxed_by_dft": {"cubic_cell_side_angstrom": 10.532, "positions_angstrom": {"Al": [[6.528, 3.205, 2.748], [3.581, 0.257, 3.867], [7.073, 5.971, 10.519], [5.113, 5.144, 4.369], [9.215, 0.417, 5.262], [4.02, 7.796, 3.266], [7.544, 1.735, 7.323], [1.4, 8.747, 4.737], [0.451, 6.118, 10.25], [0.513, 9.599, 7.497], [1.676, 0.666, 2.062], [6.871, 0.159, 10.015], [9.166, 8.507, 0.349], [7.286, 7.692, 2.605], [7.077, 7.013, 5.742], [9.892, 9.42, 3.064], [3.402, 10.304, 6.808], [2.517, 0.018, 9.752]], "Hf": [[10.344, 6.254, 6.846], [0.329, 2.491, 6.923], [8.516, 4.003, 5.022], [4.033, 5.503, 1.113], [9.289, 1.615, 1.868], [4.597, 9.121, 0.701], [8.521, 4.215, 8.687], [1.241, 3.344, 0.36], [5.038, 7.901, 8.392], [4.226, 2.296, 1.249], [2.938, 4.609, 8.445]], "O": [[0.724, 8.11, 3.004], [7.287, 3.439, 6.871], [10.299, 0.507, 6.817], [5.332, 6.545, 10.491], [5.698, 1.68, 2.739], [3.015, 7.746, 4.638], [10.062, 8.138, 7.593], [9.831, 4.855, 3.761], [7.611, 0.417, 6.133], [3.528, 4.446, 4.675], [0.735, 7.061, 5.303], [1.913, 10.234, 3.726], [2.611, 9.927, 0.995], [3.145, 1.59, 2.809], [0.249, 7.797, 0.091], [7.392, 6.107, 1.876], [9.82, 4.218, 6.732], [5.383, 3.994, 1.671], [3.281, 0.744, 8.27], [4.155, 6.155, 8.021], [4.294, 3.429, 7.382], [6.353, 8.86, 1.703], [4.978, 0.614, 0.297], [1.707, 5.453, 7.094], [4.469, 9.499, 3.087], [6.994, 8.071, 4.342], [6.904, 8.026, 7.178], [8.84, 8.402, 2.095], [3.992, 3.554, 10.041], [10.152, 9.471, 4.815], [10.027, 2.337, 0.113], [8.268, 3.117, 2.764], [4.683, 9.129, 6.822], [7.003, 5.52, 8.591], [6.489, 1.263, 8.645], [1.916, 9.41, 6.449], [3.53, 8.852, 9.435], [1.641, 2.679, 5.476], [2.727, 3.979, 1.793], [4.845, 6.24, 3.028], [3.375, 7.473, 1.586], [7.956, 4.354, 0.042], [8.611, 9.838, 9.728], [9.021, 2.19, 8.238], [2.184, 5.513, 10.173], [9.397, 2.219, 5.263], [10.041, 5.601, 8.857], [0.1, 4.983, 1.006], [0.908, 10.252, 9.093], [2.326, 1.594, 0.328], [0.707, 2.303, 2.345], [8.609, 0.285, 3.444], [5.632, 6.04, 5.761], [7.664, 0.935, 0.883], [0.025, 10.434, 1.717], [6.054, 9.133, 9.665], [6.502, 4.069, 4.273], [1.321, 3.199, 8.688], [3.994, 0.815, 5.478], [8.501, 6.036, 5.828], [8.189, 7.282, 10.135]], "Zn": [[6.763, 0.074, 2.541], [4.684, 2.018, 8.744], [5.749, 4.792, 7.309], [3.572, 2.734, 5.745], [8.898, 4.843, 1.831], [1.605, 8.318, 1.302], [8.295, 8.235, 8.447], [0.087, 6.459, 3.533], [2.676, 6.109, 5.567], [9.859, 0.816, 9.454], [6.331, 9.58, 5.93], [1.923, 3.269, 3.595]]}}, "run_times": ["melt and quench on the learned potential PET-MAD-S 1.6 (with VASP's single points, to correct its pressure), 6 runs (99 to 102 atoms): 7,005 to 9,518 s each on 4 vCPUs (AMD EPYC).", "r²SCAN+rVV10 relaxation in VASP, 6 runs (99 to 102 atoms): 559 to 1,709 s each on 16 vCPUs (AMD EPYC, Intel Xeon).", "r²SCAN response to a field in VASP, 4 runs (99 to 102 atoms): 1,364 to 1,686 s each on 16 vCPUs (AMD EPYC).", "r²SCAN+rVV10 force constants in VASP, 4 runs (99 to 102 atoms): 823 to 1,347 s each on 16 vCPUs (AMD EPYC, Intel Xeon).", "r²SCAN+rVV10 elastic constants in VASP, 6 runs (99 to 102 atoms): 1,846 to 2,462 s each on 16 vCPUs (AMD EPYC, Intel Xeon).", "HSE06 levels in VASP, 4 runs (99 to 102 atoms): 199 to 228 s each on 16 vCPUs (AMD EPYC).", "r²SCAN optical spectrum in VASP, 4 runs (99 to 102 atoms): 517 to 890 s each on 16 vCPUs (AMD EPYC, Intel Xeon)."]}